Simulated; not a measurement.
{"formula": "CaTiTeO6", "space_group": "P312", "property": "surface energy and band edges", "of": {"face": "(1 1 -2 0)", "termination": "2 O, with O at 0.31 Å beneath it as cut"}, "method": {"name": "r²SCAN on a slab, with HSE06 for the band edges that are marked so", "program": "dft", "known_error": "In our tests on ten faces, ionisation energies were on average 0.4 eV off in HSE06 and 0.8 in r²SCAN, and up to 1.1 and 1.7 too low (MgO), and seven faces' affinities 0.3 and 0.4 eV off on average, and up to 0.9 and 1.2; the surface energy is untested."}, "notes": ["The band edges are the crystal's own, and leave out the face's states in the gap.", "The cut breaks 4.5 Ca–O (2.40 Å), 4.5 Te–O (1.93 Å) and 4.5 Ti–O (1.97 Å) bonds per nm², for the two new faces together.", "The slab is bare and stoichiometric. A learned potential (PET-OMat) chose its cut and starting positions, from which r²SCAN relaxed it, with its middle held. A reconstruction may have been missed.", "The values leave out spin–orbit coupling.", "The remaining notes are on the crystal's structure and ground state.", "In a wide-gap oxide of Ti, V, Nb, Ta, Mo or W, the gap in r²SCAN is typically 0 to 15% below the measured edge of absorption, by our tests."], "values": {"surface_energy_J_per_m2": 1.24, "ionisation_energy_eV": 7.97, "electron_affinity_eV": 4.88, "ionisation_energy_hse06_eV": 8.78, "electron_affinity_hse06_eV": 4.49, "gap_at_face_eV": 2.7, "filled_surface_states_above_valence_top_eV": 0.38, "tensile_surface_stress_averaged_over_directions_N_per_m": 0.9, "outer_atoms_move_out_from_slab_middle_A": {"O": {"least": -0.12, "greatest": 0.03}}}, "structure": {"cell": {"a": 5.16, "c": 5.007}, "sites": [["Ca", "1a", 0, 0, 0], ["Ti", "1d", "1/3", "2/3", 0.5], ["Te", "1f", "2/3", "1/3", 0.5], ["O", "6l", 0.3758, 0.0061, 0.7131]], "relaxed_in": "r²SCAN", "starting_structure": "a calculated one, made by putting other elements into a structure from the Materials Project or the Crystallography Open Database and relaxing it with the learned potential PET-OMat", "slab": {"atoms": 54, "thickness_A": 15.5, "surface_cell": {"a": 5.01, "b": 8.94, "gamma": 90.0}}}, "ground_state": {"method": "r²SCAN", "program": "dft", "energy_above_hull_meV_per_atom": 0, "magnetic_order": "none"}, "run_times": {"this_property": ["The learned potential PET-OMat, first guess at the structure, which DFT may not use (9 atoms): 7 s on 4 vCPUs (AMD EPYC).", "The learned potential PET-OMat, screening and relaxations of candidate slabs, 4 runs (at most 128 atoms): from 1.7 min (1 face) to 9.3 min (12 faces) on 16 vCPUs (AMD EPYC), summing to 15 min.", "r²SCAN single point, 10 runs: from 13 s (54 atoms, 6 k-points, cell with vacuum) to 2.5 min (54 atoms, 88 k-points, cell with vacuum) on 16 vCPUs (AMD EPYC), summing to 6.5 min.", "r²SCAN single point, 6 runs: from 9 s (9 atoms, 96 k-points) to 50 s (54 atoms, 4 k-points, cell with vacuum) on 4 vCPUs, summing to 2.2 min.", "r²SCAN relaxation in a fixed cell, 6 runs (cell with vacuum): from 24 s (36 atoms, 8 k-points, 6 steps) to 50 s (81 atoms, 6 k-points, 7 steps) on 16 vCPUs (AMD EPYC), summing to 3.8 min.", "r²SCAN single point with band energies, 3 runs (cell with vacuum): from 61 s (54 atoms, 12 k-points, bands at 22 k-points) to 81 s (81 atoms, 9 k-points, bands at 16 k-points) on 16 vCPUs (AMD EPYC), summing to 3.7 min.", "r²SCAN single point with band energies (9 atoms, 4×4×4 k-mesh, bands at 1 k-point): 5 s on 4 vCPUs (Intel Xeon).", "HSE06 single point with band energies (9 atoms, 4×4×4 k-mesh, bands at 2 k-points): 8 s on 16 vCPUs (AMD EPYC).", "HSE06 single point, 3 runs (cell with vacuum): from 60 s (36 atoms, 6 k-points) to 89 s (54 atoms, 6 k-points) on 16 vCPUs (AMD EPYC), summing to 3.6 min.", "Together these used 9.0 vCPU-hours.", "These runs were for 4 cuts of its faces together."]}}